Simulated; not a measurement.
{"formula": "BiMg2ZrO6", "space_group": "R3", "property": "magnetic ground state among collinear orders", "method": {"name": "r²SCAN", "program": "dft", "known_error": "On insulators without a U in our tests, it told rightly whether a magnet has a net moment or is an antiferromagnet in 124 of 135, missed measured ordered moments by 0.4 μB on average, and gave an order to 9 of 22 that really have none. Its competing phases and elements may have used one too. Put on one zero, their energies agreed within 0.13 meV per atom in nine of ten, but about one magnetic run in fifty ended in another state."}, "notes": ["The moments are spins alone, and a site's is that within a sphere whose radius is about 0.4 of its atom's shortest bond.", "A label such as O1 counts that element's sites, in the structure's order.", "The values with spin–orbit coupling rest on a further run, with no atom moved and the spins started along c. All the others leave it out."], "caution": "Some of these results are doubtful; see the notes after them.", "values": {"magnetic_order": "ferromagnetic", "kind_of_order_is_decided_in_this_method": false, "net_moment_μB_per_formula_unit": 1.0, "magnetisation_T": 0.097, "site_moments_μB": {"Bi": 0.11, "O1": 0.07, "O2": 0.19}, "with_spin_orbit": {"sizes_of_spin_moments_μB": {"O": {"from": 0.07, "to": 0.19}}, "net_spin_moment_μB_per_formula_unit": 1.0}, "without_it_on_the_same_k_points": {"sizes_of_spin_moments_μB": {"O": {"from": 0.07, "to": 0.19}}, "net_spin_moment_μB_per_formula_unit": 1.0}, "list_of_orders": [{"order": "parallel spins", "energy_meV_per_magnetic_atom": 0}, {"order": "spins opposed in none of the O2–O2 pairs at 2.69 Å and all at 4.80 Å", "energy_meV_per_magnetic_atom": 0.5}, {"order": "spins opposed in 2/3 of the O2–O2 pairs at 2.69 Å and 1/3 at 4.80 Å", "energy_meV_per_magnetic_atom": 0.6}, {"order": "spins opposed in 2/3 of the O2–O2 pairs at 2.69 Å and 2/3 at 4.80 Å", "energy_meV_per_magnetic_atom": 2.3}]}, "structure": {"cell": {"a": 5.389, "c": 14.334}, "sites": [["Bi", "3a", 0, 0, 0], ["Mg", "3a", 0, 0, 0.2135], ["Mg", "3a", 0, 0, 0.7162], ["Zr", "3a", 0, 0, 0.5035], ["O", "9b", 0.029, 0.6708, 0.7804], ["O", "9b", 0.0612, 0.364, 0.2777]], "relaxed_in": "r²SCAN", "starting_structure": "a calculated one from the Alexandria database"}, "ground_state": {"method": "r²SCAN", "program": "dft", "energy_above_hull_meV_per_atom": 82}, "notes_on_the_results": {"notes": ["By their coarse meshes of k-points, the list's energies can be several meV off.", "The magnetic order is undecided, since the lowest states are too close to rank with confidence. One of them has opposed spins and no net moment, and the values are for another.", "This is the lowest state found from ten collinear starts. The list's distances and energies, per magnetic atom, are from rougher runs with fewer k-points, on the structure relaxed from parallel spins. With the full k-points, and relaxed only where that promised a gain, the best other state lies 0.5 meV per magnetic atom higher. The gap depends on the order: in r²SCAN and on the same k-points, another state, with opposed spins and no net moment, has a gap that is 0.19 eV wider. The list leaves out the state without moments, which lies at +28. The atoms that count as magnetic here are all of the Bi and half of the O.", "In r²SCAN, a gap as narrow as this crystal's is often half the real one, or less.", "By the formula's charges, its Bi has a partly filled s shell, so in the real crystal those ions may split into two valences, and have no moments. In our tests the lowest forms of BaBiO₃, SrBiO₃ and BiO₂ had two Bi sites and no moments."]}}